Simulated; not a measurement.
{"formula": "HfN", "space_group": "Fm-3m", "property": "phonon-limited electrical resistivity", "method": {"name": "Harmonic phonons and their coupling to the electrons by linear response in r²SCAN, without spin–orbit coupling, and then the Boltzmann equation, whose result our own script scales to the converged plasma energy", "program": "dft", "known_error": "In our tests it gave 0.35 to 1.6 times the measured resistivities of 37 compounds, and typically 0.85 times."}, "notes": ["The mesh of phonons stands for a supercell 13 Å wide. The electrons' smearing of 0.4 eV, with which the phonons were calculated, can hide a weak charge-density wave.", "The wire is a square one, whose walls scatter every electron diffusely.", "In our tests on 20 superconductors, λ in r²SCAN was typically 1.5 times the value inferred from experiment.", "The remaining notes are on the crystal's structure and ground state.", "A real form can lie above another if it is made at high pressure or temperature. DFT can also misrank two forms, as r²SCAN puts rutile above anatase, and hcp Co above bcc."], "caution": "Some of these results are doubtful; see the notes after them.", "values": {"resistivity_300K_microohm_cm": 16, "resistivity_rise_300K_percent_per_K": 0.4, "resistivity_77K_microohm_cm": 2.3, "resistivity_of_8nm_wire_along_best_of_three_axes_300K_microohm_cm": 22, "current_weighted_mean_free_path_300K_nm": 4.4, "drude_lifetime_300K_fs": 3.6, "electronic_thermal_conductivity_by_wiedemann_franz_300K_W_per_m_K": 47, "plasma_energy_eV": 9.3, "root_mean_square_fermi_speed_1e6_m_per_s": 1.14, "states_of_both_spins_at_fermi_level_per_eV_per_atom": 0.3, "electron_phonon_coupling_lambda": 0.96, "transport_electron_phonon_coupling": 1.32, "phonon_energy_below_which_half_of_the_transport_coupling_lies_meV": 16}, "measured": ["The measured resistivity is 14.2 μΩ cm, at an unstated temperature, on an epitaxial film (quoted by Villamayor et al., arXiv:1808.10614, 2018).", "A measured resistivity includes scattering by defects, and in a magnet by spins.", "Measured on HfN (Fm-3m): plasma energy 8.09 eV (film, 295 K, Drude-Lorentz fit to published optical spectra).", "Measured on HfN (Fm-3m): plasma energy 7.3 eV (film, 295 K, Drude-Lorentz fit to published optical spectra).", "Measured: resistivity 33 μΩ cm (295 K, handbook value).", "Measured: resistivity 33 μΩ cm (rock-salt, bulk, approximate).", "Measured: resistivity 33 μΩ cm (fcc)."], "structure": {"cell": {"a": 4.525}, "sites": [["Hf", "4a", 0, 0, 0], ["N", "4b", 0.5, 0.5, 0.5]], "relaxed_in": "r²SCAN", "starting_structure": "a measured one from the Crystallography Open Database"}, "ground_state": {"method": "r²SCAN", "program": "dft", "energy_above_hull_meV_per_atom": 39, "magnetic_order": "none"}, "notes_on_the_results": {"notes": ["In μΩ cm, the resistivity is 1207 times the transport coupling, λ_tr, over the square of the plasma energy in eV, times 0.89 for how fully 300 K excites the phonons, and times 0.96 for the rest: the current favours the states that scatter least, and the bands change within kT of the Fermi level. The rise with temperature and the value at 77 K are by Ziman's formula, which at 77 K lay 10 to 80% above the full Boltzmann equation in our tests.", "The mean free path isn't scaled to the converged plasma energy, and its convergence with the mesh for the Fermi surface wasn't checked. With an eighth of the points on the mesh for the Fermi surface, the resistivity comes out within 1%, and the wire's differs by 4%. The full mesh's density of states is within 3% of the converged one. The phonons' own mesh wasn't refined.", "The remaining notes are on the crystal's structure and ground state.", "The crystal lies 39 meV per atom above another structure of this formula, one from OQMD in space group P6_3/mmc."]}, "run_times": {"this_property": ["r²SCAN single point (2 atoms, 7×7×7 k-mesh): 1 s on 4 vCPUs (Intel Xeon 6975P-C).", "r²SCAN relaxation, 2 runs (2 atoms): 3 s (21×21×21 k-mesh, 2 steps) and 4 s (16×16×16 k-mesh, 4 steps) on 4 vCPUs (AMD EPYC).", "r²SCAN DFPT electron–phonon coupling with its ground state, Boltzmann resistivity and Eliashberg equations (2 atoms, 12×12×12 k-mesh, 4×4×4 q-mesh, 30×30×30 fine k- and q-mesh): 5.4 min on 16 vCPUs (AMD EPYC).", "Together these used 87 vCPU-minutes."]}}